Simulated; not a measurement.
{"formula": "ZrRhAs", "space_group": "Pnma", "property": "plasma frequency and Fermi velocity", "method": {"name": "r²SCAN", "program": "The DFT code and BoltzTraP2 26.3.1", "known_error": "In our tests on 28 metals, its plasma frequencies missed the measured ones by 13% in the median and were mostly too high, most of all in the magnets Fe and FeSn, at 1.7 and 2.6 times the measured."}, "notes": ["BoltzTraP2 interpolated the bands from 3213 irreducible k-points. The sums over the Fermi surface are at 300 K, without spin–orbit coupling. The plasma frequency is Drude's, unscreened. All electrons are taken to have one mean free path λ, which isn't calculated. Correlations that make electrons heavier are left out."], "caution": "Some of these results are doubtful; see the notes after them.", "values": {"plasma_frequency_eV": 0.85, "rms_fermi_velocity_1e5_m_per_s": 2.75, "resistivity_times_mean_free_path_1e-16_ohm_m2": 205, "lowest_plasma_frequency_eV": 0.84, "highest_plasma_frequency_eV": 0.88, "resistivity_times_mean_free_path_along_best_axis_1e-16_ohm_m2": 195, "resistivity_times_mean_free_path_along_worst_axis_1e-16_ohm_m2": 224}, "structure": {"cell": {"a": 6.652, "b": 3.927, "c": 7.583}, "sites": [["Zr", "4c", 0.0278, 0.25, 0.185], ["Rh", "4c", 0.1413, 0.25, 0.5635], ["As", "4c", 0.2561, 0.25, 0.8793]], "relaxed_in": "r²SCAN", "starting_structure": "a calculated one from the Open Quantum Materials Database"}, "ground_state": {"method": "r²SCAN", "program": "dft", "energy_above_hull_meV_per_atom": 0, "magnetic_order": "none"}, "notes_on_the_results": {"notes": ["The plasma frequency is 0.88 eV along c, 0.84 along a and 0.84 along b, with a root mean square of 0.85. On their own k-mesh, these sums have 0.061 states per eV and atom at the Fermi level.", "The resistivity times λ is 195 × 10⁻¹⁶ Ω m² along c, 198 along b and 224 along a, with a harmonic mean of 205.", "In this method it has few carriers, whose number rests on a slight overlap of the bands, so these figures are only rough.", "The remaining notes are on the crystal's structure and ground state.", "The ground state's bands, in r²SCAN, touch or overlap only slightly, and that functional can close a real gap."]}, "run_times": {"this_property": ["r²SCAN single point with band energies, 11 runs (12 atoms, 224 k-points): from 10 s (bands at 75 k-points) to 40 s (bands at 1,176 k-points) on 16 vCPUs (AMD EPYC), summing to 4.3 min.", "BoltzTraP2, band interpolation and Boltzmann transport, 4 runs (12 atoms, 6 bands): from 3 s (75 irreducible k-points) to 11 s (1,176 irreducible k-points) on 4 vCPUs (AMD EPYC), summing to 21 s.", "BoltzTraP2, band interpolation and Boltzmann transport (12 atoms, 6 bands, 3,213 irreducible k-points): 37 s on 32 vCPUs (AMD EPYC).", "Together these used 90 vCPU-minutes."]}}